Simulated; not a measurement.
{"material": "Hf0.75Zr0.25O2 with Mg on 3.12% of the cation sites and compensating vacancies on 1.56% of the O sites, stress-free", "series": ["Fluorite oxides with 1 Mg on cation sites and 1 anion vacancy, in a cell of 32 formula units, stress-free: the host changes", "Hf0.75Zr0.25O2 with 1 X on cation sites and 1 anion vacancy, in a cell of 32 formula units, stress-free: the element X changes", "Hf0.75Zr0.25O2 with n Mg on cation sites and n anion vacancies, in a cell of 32 formula units, stress-free: the number n changes"], "method": "Plane-wave PAW DFT in our DFT code, with static nuclei, in a neutral periodic cell of 32 formula units, Hf23Zr8MgO63. Structures were searched with the learned potential PET-MAD, which also proposed the steps, and relaxed on r²SCAN+rVV10's forces at the k-point (¼, ¼, ¼). Values in r²SCAN, PBEsol and LDA are each relaxed again in that functional, on its own lattice, and HSE06's are single points on the r²SCAN+rVV10 structures. Energies, gaps and charges are taken on four k-points that include Γ, after a search for lower electronic states, which also tries spin in the main method, and in the others if the gap is narrow. A gap is between the last filled and the first empty level there, a defect's included. The smooth cutoff is centred at 570 eV, or 510 eV in HSE06. The cell's edges are free and its angles held. The polar phase's long axis is a, its polar and spacer layers alternate along b, and its polar axis is c. Space groups are those of the pure oxides. The starting state was tested for a plateau by relaxing its atoms further, towards 0.001 eV/Å, and then its cell if they moved, and any fall of over 0.5 meV per formula unit was kept. The reversed states and any minimum on a route weren't tested so. The cations are in one fixed quasi-random arrangement. Coordinations are Hoppe's effective ones, with their weighted bond lengths. The dopants' and vacancies' sites aren't searched again in the reversed state, so it can differ in energy. Uniform reversal is a climbing elastic band on which the rows of anions along c are held in step, as is the ions' net shift along a and b. The atoms are otherwise free. A barrier is its top over the starting state. That top wasn't tested for a second unstable direction, so a lower way may lie beside it. The polarisation is half the charge that a reversal moves along c, by Berry phases. Those phases, and the images' and the reversed state's energies, are at (¼, ¼, ¼). The steepest slope is the field along c at which the band's own path would run downhill throughout. Nothing is relaxed in a field, so it only estimates the intrinsic coercive field. Real films switch by nuclei and moving walls, at lower fields. The free path holds no atoms, and its barrier depends on the cell's size. It was searched with PET-MAD, on which its way between the saddles rests. The other methods have only the saddle that is highest in the main one.", "known_errors": ["The checks against measurements give mean differences, for r²SCAN+rVV10 unless another method is named. Our marks were set beforehand. A value's is in brackets, and changes between compositions or stresses have to be within 50% of their size, with 80% going the right way.", "The polarisation by the tetragonal route, against spontaneous ones inferred from Y-doped HfO2 films: 12% off on 3 values (mark 20%). This met our marks.", "That polarisation, against √3 times the remanent one of (111) HfO2 films with Ce, Y or Zr: 2.1 times as large on 5 values (mark 20%); the changes are 46% off; 2 of 2 go the right way. This missed our marks. A remanent value counts only the part of a film that is polar and switches.", "The steepest slope of a uniform reversal's energy against its polarisation, on the route where it's least, against the coercive fields along c of (111) HfO2 films with Ce, Y or Zr: 7.7 times as large on 5 values (mark 50%). This missed our marks. Films switch by nuclei and moving walls.", "Barriers have no measured values. Other dopants weren't checked, nor the effects of vacancies or strain.", "VASP's r²SCAN+rVV10 differs by 4% on 22 barriers (of 74 meV per formula unit on average).", "In undoped crystals, on 24 barriers (of 106 meV per formula unit on average), the differences from the RPA are 5% for r²SCAN+rVV10, 7% for r²SCAN, 5% for PBEsol, 9% for LDA and 12% for HSE06.", "The free path is searched twice, the second time harder, and the lower sound one is kept. ", "Our DFT code warns that the Berry phases' mesh is coarse, but 2×2×4 k-points changed 15 polarisations by 0.3% at most.", "Another quasi-random arrangement of the dopants changed 48 uniform barriers by 11% on average, and 37 meV per formula unit at most."], "starting_state": {"r²SCAN+rVV10": {"a_b_c_A": [5.232, 5.026, 5.064], "volume_per_cation_site_A3": 33.29, "by_element": {"Mg": {"coordination": 5.6, "bond_A": 2.109, "bader_charge_e": 1.77}, "Hf": {"coordination": 6.7, "bond_A": 2.13, "bader_charge_e": 2.73}, "Zr": {"bond_A": 2.136, "bader_charge_e": 2.69}, "O": {"coordination": 3.4, "bond_A": 2.13, "bader_charge_e": -1.36}}, "mean_anion_shifts_from_fluorite_A": {"tetragonal_along_a": 0.342, "polar_along_c": 0.275, "antipolar_along_c": 0.275}}, "gap_eV": {"r²SCAN+rVV10": 4.06, "HSE06": 5.22}}, "uniform_reversal": {"by the tetragonal structure": {"motion": "The threefold oxygens go back through their fluorite sites, and the same layers end polar.", "barrier_meV_per_formula_unit": {"r²SCAN+rVV10": 57.7, "r²SCAN": 57.5, "PBEsol": 54.0, "LDA": 50.4, "HSE06": 54.0}, "polarisation_uC_per_cm2": {"r²SCAN+rVV10": 50.1, "r²SCAN": 48.5, "PBEsol": 50.6, "LDA": 52.7}, "steepest_slope_as_a_field_there_and_back_MV_per_cm": {"r²SCAN+rVV10": [13.7, 12.6], "r²SCAN": [14.1, 12.3], "PBEsol": [13.0, 11.8], "LDA": [13.1, 12.0]}, "reversed_state's_energy_meV_per_formula_unit": {"r²SCAN+rVV10": 9.2, "r²SCAN": 9.2, "PBEsol": 8.3, "LDA": 8.6}, "r²SCAN+rVV10": {"tetragonal_minimum": "yes", "anions'_mean_travel_against_the_cations_A": 0.542, "effective_charge_of_an_anion_over_that_travel_e": -1.95, "images": {"charge_switched_uC_per_cm2": [0.0, 6.4, 12.7, 19.5, 26.4, 32.1, 46.3, 58.5, 68.6, 78.8, 86.7, 93.6, 100.2], "energy_meV_per_formula_unit": [0.0, 7.1, 23.7, 41.6, 51.9, 53.5, 49.9, 54.0, 57.6, 51.4, 34.9, 17.4, 9.2], "largest_force_left_eV_per_A": 0.03}}, "top": {"r²SCAN+rVV10": {"a_b_c_A": [5.198, 5.057, 5.065], "volume_per_cation_site_A3": 33.28, "by_element": {"Mg": {"coordination": 5.3, "bond_A": 2.097, "bader_charge_e": 1.77}, "Hf": {"coordination": 6.4, "bond_A": 2.127, "bader_charge_e": 2.73}, "Zr": {"coordination": 6.4, "bond_A": 2.136, "bader_charge_e": 2.69}, "O": {"coordination": 3.3, "bond_A": 2.129, "bader_charge_e": -1.37}}, "mean_anion_shifts_from_fluorite_A": {"tetragonal_along_a": 0.282, "polar_along_c": -0.09, "antipolar_along_c": -0.082}}, "gap_eV": {"r²SCAN+rVV10": 4.49, "HSE06": 5.64}}}, "with the layers changing roles": {"motion": "The spacer layers turn polar as the polar ones turn into spacers. Halfway is the Pbcn structure, or the tetragonal one where the antipolar shift vanishes.", "barrier_meV_per_formula_unit": {"r²SCAN+rVV10": 100.5, "r²SCAN": 73.7, "PBEsol": 98.3, "HSE06": 60.9}, "HSE06_along_the_band": {"about": "The r²SCAN+rVV10 top is image 8, where the start is 0. HSE06 was run on each inner image whose r²SCAN+rVV10 energy over the start is positive and exceeds 80% of HSE06's at that top, and its highest counts as its top. Its own path wasn't relaxed.", "energy_by_image_meV_per_formula_unit": {"2": 34.5, "3": 53.4, "4": 49.6, "5": 36.0, "6": 24.7, "7": 38.5, "8": 56.8, "9": 60.9, "10": 46.2}}, "another_way": "In r²SCAN+rVV10 this band keeps an antipolar shift halfway, as the Pbcn structure does. A second band to the same state, begun by the tetragonal structure, has a barrier of 66.2 meV per formula unit. So this route's other values aren't for the lowest way to that state.", "polarisation_uC_per_cm2": {"r²SCAN+rVV10": 50.7, "r²SCAN": 48.5, "PBEsol": 50.8, "LDA": 53.1}, "steepest_slope_as_a_field_there_and_back_MV_per_cm": {"r²SCAN+rVV10": [17.8, 15.3], "r²SCAN": [14.6, 11.8], "PBEsol": [17.2, 14.7]}, "reversed_state's_energy_meV_per_formula_unit": {"r²SCAN+rVV10": 19.1, "r²SCAN": 18.6, "PBEsol": 19.5, "LDA": 21.6}, "no_field": "In LDA the band takes another way, or is too irregular for one.", "antipolar_shift_near_halfway_A": {"r²SCAN+rVV10": 0.38, "r²SCAN": 0.4, "PBEsol": 0.38, "LDA": 0.01}, "r²SCAN+rVV10": {"anions'_mean_travel_against_the_cations_A": 0.548, "effective_charge_of_an_anion_over_that_travel_e": -1.95, "images": {"charge_switched_uC_per_cm2": [0.0, 10.2, 21.1, 31.5, 41.5, 46.8, 50.7, 54.5, 61.3, 69.7, 79.8, 91.0, 101.4], "energy_meV_per_formula_unit": [0.0, 15.4, 53.8, 85.7, 96.9, 93.5, 90.2, 94.8, 100.6, 92.7, 65.8, 32.4, 19.1], "largest_force_left_eV_per_A": 0.04}}, "top": {"r²SCAN+rVV10": {"a_b_c_A": [5.513, 5.008, 5.135], "volume_per_cation_site_A3": 35.44, "by_element": {"Mg": {"coordination": 4.8, "bond_A": 2.048, "bader_charge_e": 1.76}, "Hf": {"coordination": 5.7, "bond_A": 2.082, "bader_charge_e": 2.73}, "Zr": {"coordination": 5.6, "bond_A": 2.089, "bader_charge_e": 2.69}, "O": {"coordination": 2.9, "bond_A": 2.084, "bader_charge_e": -1.37}}, "mean_anion_shifts_from_fluorite_A": {"tetragonal_along_a": 0.479, "polar_along_c": -0.066, "antipolar_along_c": 0.308}}, "gap_eV": {"r²SCAN+rVV10": 4.21, "HSE06": 5.38}}}, "across the cation planes": {"motion": "The threefold oxygens go on through a plane of cations, by the Pbcm structure. That moves charge the opposite way to the other two routes.", "barrier_meV_per_formula_unit": {"r²SCAN+rVV10": 150.0, "r²SCAN": 160.9, "PBEsol": 152.3, "LDA": 149.5, "HSE06": 177.8}, "polarisation_uC_per_cm2": {"r²SCAN+rVV10": 66.5, "r²SCAN": 67.6, "PBEsol": 66.2, "LDA": 66.1}, "steepest_slope_as_a_field_there_and_back_MV_per_cm": {"r²SCAN+rVV10": [16.3, 16.5], "r²SCAN": [17.1, 17.3], "PBEsol": [16.7, 16.9], "LDA": [17.0, 17.3]}, "reversed_state's_energy_meV_per_formula_unit": {"r²SCAN+rVV10": -2.3, "r²SCAN": -2.3, "PBEsol": -1.6, "LDA": -2.1}, "r²SCAN+rVV10": {"anions'_mean_travel_against_the_cations_A": 0.699, "effective_charge_of_an_anion_over_that_travel_e": -2.01, "images": {"charge_switched_uC_per_cm2": [0.0, 8.1, 18.5, 32.2, 48.4, 66.1, 84.6, 101.1, 114.8, 125.1, 133.1], "energy_meV_per_formula_unit": [0.0, 9.6, 38.7, 84.9, 130.4, 149.8, 129.1, 82.7, 35.9, -2.3], "largest_force_left_eV_per_A": 0.04}}, "top": {"r²SCAN+rVV10": {"a_b_c_A": [5.258, 4.985, 4.976], "volume_per_cation_site_A3": 32.61, "by_element": {"Mg": {"coordination": 5.0, "bond_A": 2.026, "bader_charge_e": 1.76}, "Hf": {"coordination": 6.1, "bond_A": 2.11, "bader_charge_e": 2.72}, "Zr": {"coordination": 6.0, "bond_A": 2.124, "bader_charge_e": 2.67}, "O": {"coordination": 3.1, "bond_A": 2.1, "bader_charge_e": -1.36}}, "mean_anion_shifts_from_fluorite_A": {"tetragonal_along_a": 0.351, "polar_along_c": 0.611, "antipolar_along_c": 0.611}}, "gap_eV": {"r²SCAN+rVV10": 3.95, "HSE06": 5.05}}}}, "easiest_uniform_route": {"r²SCAN+rVV10": "by the tetragonal structure", "r²SCAN": "by the tetragonal structure", "PBEsol": "by the tetragonal structure", "HSE06": "by the tetragonal structure", "note": "r²SCAN+rVV10 counts the second band with the layers changing roles. The other methods have only the first bands."}, "lowest_free_path_found": {"search": "PET-MAD relaxed 14 paths, towards 3 reversed states. The one that was kept, by its r²SCAN+rVV10 top, began as the route across the cation planes, taken by single rows of oxygen. It has 6 high summits in PET-MAD, of which r²SCAN+rVV10 refined 1. No path began from the second, lower band with the layers changing roles, which might have led to a lower one.", "barrier_meV_per_formula_unit": {"r²SCAN+rVV10": 52.2, "r²SCAN": 56.0, "PBEsol": 52.2, "LDA": 51.8}, "PET-MAD": {"deepest_well_on_the_way_under_both_polar_states_meV_per_formula_unit": 10}, "r²SCAN+rVV10": {"barrier_eV_per_cell": 1.67, "barrier_over_the_lowest_uniform_one": 0.9, "rows_of_oxygen_at_the_top": {"under a fifth of the way": 0, "on their way": 3, "over four fifths of the way": 5}}, "top": {"r²SCAN+rVV10": {"a_b_c_A": [5.226, 5.0, 5.06], "volume_per_cation_site_A3": 33.06, "by_element": {"Mg": {"coordination": 5.7, "bond_A": 2.109, "bader_charge_e": 1.77}, "Hf": {"bond_A": 2.123, "bader_charge_e": 2.72}, "Zr": {"bond_A": 2.145, "bader_charge_e": 2.68}, "O": {"coordination": 3.4, "bond_A": 2.125, "bader_charge_e": -1.36}}, "mean_anion_shifts_from_fluorite_A": {"tetragonal_along_a": 0.311, "polar_along_c": 0.812, "antipolar_along_c": 0.807}}, "gap_eV": {"r²SCAN+rVV10": 4.31, "HSE06": 5.48}}}, "changes": {"from": "Hf0.75Zr0.25O2, stress-free", "the barrier to uniform reversal by the tetragonal structure, in meV per formula unit": {"r²SCAN+rVV10": -15.7, "r²SCAN": -15.0, "PBEsol": -15.1, "LDA": -16.9, "HSE06": -15.7, "methods_agree_on_the_sign": "yes"}, "the barrier to uniform reversal with the layers changing roles, in meV per formula unit": {"r²SCAN+rVV10": 5.9, "r²SCAN": 6.8, "PBEsol": 5.3, "HSE06": 8.0, "methods_agree_on_the_sign": "yes among these, but there is no value in LDA"}, "the barrier to uniform reversal across the cation planes, in meV per formula unit": {"r²SCAN+rVV10": -7.8, "r²SCAN": -10.7, "PBEsol": -9.0, "LDA": -7.6, "HSE06": -12.9, "methods_agree_on_the_sign": "yes"}, "the barrier on the lowest free path found, in meV per formula unit": {"r²SCAN+rVV10": -6.5, "r²SCAN": -7.3, "PBEsol": -5.9, "LDA": -5.9, "methods_agree_on_the_sign": "yes"}, "the polarisation that reverses by the tetragonal structure, in μC/cm²": {"r²SCAN+rVV10": -3.7, "r²SCAN": -3.6, "PBEsol": -3.8, "LDA": -4.0, "methods_agree_on_the_sign": "yes"}, "the polarisation that reverses across the cation planes, in μC/cm²": {"r²SCAN+rVV10": -1.3, "r²SCAN": -1.3, "PBEsol": -1.1, "LDA": -1.0, "methods_agree_on_the_sign": "yes"}}, "r²SCAN+rVV10_structure_at_the_top_by_the_tetragonal_structure": {"cell_A": [[10.396, 0.0, 0.0], [0.0, 10.115, 0.0], [0.0, 0.0, 10.129]], "fractional_positions": {"Mg": "0.9999 0.0178 0.0390", "Hf": "0.9893 0.0029 0.5275; 0.0099 0.2368 0.7815; 0.9929 0.4917 0.5145; 0.0100 0.7567 0.2649; 0.2600 0.0079 0.7822; 0.2431 0.2469 0.0240; 0.2367 0.2458 0.5282; 0.2634 0.5056 0.7802; 0.2467 0.7519 0.5224; 0.4985 0.0044 0.0278; 0.4991 0.2491 0.2752; 0.5078 0.2549 0.7764; 0.4934 0.5055 0.0318; 0.4878 0.5006 0.5201; 0.5040 0.7472 0.2802; 0.5144 0.7469 0.7772; 0.7549 0.9962 0.2663; 0.7410 0.0124 0.7632; 0.7484 0.2389 0.0229; 0.7461 0.2502 0.5151; 0.7568 0.5019 0.7709; 0.7424 0.7426 0.0334; 0.7524 0.7496 0.5237", "Zr": "0.0052 0.2417 0.2707; 0.9912 0.5060 0.0244; 0.0184 0.7311 0.7580; 0.2524 0.0008 0.2689; 0.2476 0.5035 0.2730; 0.2423 0.7553 0.0224; 0.4894 0.0078 0.5243; 0.7515 0.4971 0.2739", "O": "0.1485 0.1311 0.1560; 0.0982 0.1154 0.4015; 0.1416 0.1081 0.6503; 0.1114 0.1141 0.9040; 0.0907 0.3703 0.1309; 0.1509 0.3665 0.3852; 0.0791 0.3483 0.6247; 0.1661 0.3557 0.8713; 0.1424 0.6258 0.1436; 0.0964 0.6179 0.3923; 0.1520 0.6135 0.6456; 0.1124 0.6087 0.8938; 0.1008 0.8746 0.1306; 0.1612 0.8586 0.3731; 0.0880 0.8510 0.6121; 0.1515 0.8585 0.8674; 0.3970 0.1344 0.1444; 0.3473 0.1334 0.3957; 0.3920 0.1405 0.6480; 0.3600 0.1392 0.8981; 0.3397 0.3900 0.1287; 0.4004 0.3866 0.3798; 0.3331 0.3919 0.6274; 0.4147 0.3965 0.8806; 0.3939 0.6368 0.1469; 0.3496 0.6313 0.3938; 0.4039 0.6393 0.6444; 0.3604 0.6410 0.8945; 0.3489 0.8897 0.1283; 0.4063 0.8846 0.3853; 0.3362 0.8935 0.6306; 0.4148 0.8927 0.8797; 0.6449 0.1152 0.1435; 0.5990 0.1224 0.3933; 0.6402 0.1368 0.6440; 0.6043 0.1190 0.8940; 0.5913 0.3637 0.1358; 0.6451 0.3711 0.3905; 0.5882 0.3869 0.6458; 0.6665 0.3603 0.8826; 0.6394 0.6186 0.1560; 0.5997 0.6268 0.4090; 0.6570 0.6402 0.6607; 0.6088 0.6187 0.9058; 0.5972 0.8662 0.1406; 0.6580 0.8687 0.3901; 0.5952 0.8859 0.6462; 0.6775 0.8680 0.8899; 0.8895 0.1365 0.1498; 0.8483 0.1200 0.3994; 0.8896 0.1317 0.6465; 0.8572 0.1159 0.8947; 0.8375 0.3900 0.1229; 0.8969 0.3734 0.3797; 0.8320 0.3903 0.6228; 0.9141 0.3899 0.8732; 0.8915 0.6312 0.1506; 0.8462 0.6208 0.4019; 0.9027 0.6207 0.6427; 0.8626 0.6517 0.8941; 0.8503 0.8825 0.1267; 0.9047 0.8759 0.3897; 0.8515 0.8770 0.6594"}}, "notes_on_the_results": {"doubts": ["In LDA the band with the layers changing roles settled on another way than in r²SCAN+rVV10, so its top (61.4 meV per formula unit) isn't counted as this route's barrier."]}, "run_times": ["tighter r²SCAN+rVV10 relaxations of the phases in our DFT code, 5 runs (95 atoms): 56 to 96 s each on 8 vCPUs (AMD EPYC 9755).", "one route's r²SCAN+rVV10 relaxations and elastic bands in our DFT code, with starts and steps from PET-MAD, 4 runs (95 atoms): 745 to 919 s each on 8 vCPUs (AMD EPYC 9755).", "a search for paths with PET-MAD, and its r²SCAN+rVV10 saddles in our DFT code, 2 runs (95 atoms): 1,261 to 1,702 s each on 16 vCPUs (AMD EPYC 9755).", "r²SCAN+rVV10 single points in our DFT code, with a search for lower electronic states and Bader charges (95 atoms): 2,413 s on 8 vCPUs (AMD EPYC 9755).", "the phases, bands and saddle relaxed again in r²SCAN, in our DFT code, with steps from PET-MAD (95 atoms): 2,919 s on 8 vCPUs (AMD EPYC 9755).", "tighter r²SCAN relaxations of the phases in our DFT code (95 atoms): 328 s on 8 vCPUs (AMD EPYC 9755).", "r²SCAN single points in our DFT code, with a search for lower electronic states (95 atoms): 1,231 s on 8 vCPUs (AMD EPYC 9755).", "the phases, bands and saddle relaxed again in PBEsol, in our DFT code, with steps from PET-MAD (95 atoms): 1,657 s on 8 vCPUs (AMD EPYC 9755).", "tighter PBEsol relaxations of the phases in our DFT code (95 atoms): 237 s on 8 vCPUs (AMD EPYC 9755).", "PBEsol single points in our DFT code, with a search for lower electronic states (95 atoms): 211 s on 8 vCPUs (AMD EPYC 9755).", "the phases, bands and saddle relaxed again in LDA, in our DFT code, with steps from PET-MAD (95 atoms): 3,325 s on 8 vCPUs (AMD EPYC 9755).", "tighter LDA relaxations of the phases in our DFT code (95 atoms): 176 s on 8 vCPUs (AMD EPYC 9755).", "LDA single points in our DFT code, with a search for lower electronic states (95 atoms): 248 s on 8 vCPUs (AMD EPYC 9755).", "HSE06 single points in our DFT code, with a search for lower electronic states, 2 runs (95 atoms): 78 to 80 s each on one H100.", "r²SCAN+rVV10 single points in our DFT code, with a search for lower electronic states and Berry phases (95 atoms): 4,019 s on 8 vCPUs (AMD EPYC 9755).", "r²SCAN single points in our DFT code, with a search for lower electronic states and Berry phases (95 atoms): 2,632 s on 8 vCPUs (AMD EPYC 9755).", "PBEsol single points in our DFT code, with a search for lower electronic states and Berry phases (95 atoms): 807 s on 8 vCPUs (AMD EPYC 9755).", "LDA single points in our DFT code, with a search for lower electronic states and Berry phases (95 atoms): 673 s on 8 vCPUs (AMD EPYC 9755).", "r²SCAN+rVV10 single points in our DFT code, with a search for lower electronic states (95 atoms): 190 s on 8 vCPUs (AMD EPYC 9755)."]}